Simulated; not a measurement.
{"formula": "GdMnO3", "space_group": "Pnma", "property": "orbital make-up of the electronic states", "method": {"name": "r²SCAN+U (U = 1.7 eV on Mn), with Löwdin's projections of the states", "program": "our DFT code", "known_error": "In our tests on eleven compounds of Cr to Ni, VASP's U, which acts on other orbitals than our DFT code's, gave the d states 1 to 9 points more of the valence edge, in one made the lowest empty state another band's, and moved the d states' centre up by up to 0.4 eV and the anion's p down by up to 0.6 in the five where those were compared, while another choice of orbitals often changes a share by 10 to 60% of itself."}, "notes": ["Our DFT code projects the states on free atoms' orbitals, made orthogonal by Löwdin's method, and our own script averages over energy, so counts and shares are approximate.", "A shell's centre is the mean energy of the middle 80% of its filled states, over all its element's atoms, and its marks are the means around their 10% and 90% points. Its count includes its share of the bonds, so a formally empty shell has one too.", "What a shell has below the lowest energy that is counted, as in the 2s bands of N, O and F, is left out, so its count can be short.", "r²SCAN puts Gd's filled 4f states about 3 eV too high, and its empty ones too low.", "Energies are from the valence-band top, and states are counted down to −12 eV. A shell may have gaps between its marks, so its centre is a mean and needn't be a level. Weight in a distant band can pull a mark far out, and the centre too.", "The U lowers the filled states of the shell that it acts on and raises the empty ones, so these figures depend on its size.", "The shares of the highest filled and the lowest empty state are means over any states that are degenerate with them. Those within 0.3 eV can differ, since a flatter band nearby can outweigh that state.", "The rest of the states lies in shells that aren't named, such as most elements' outer s, or in no orbital, as between the atoms. Most metals' empty p shells aren't projected on, so their neighbours' counts and shares take in part of that weight.", "The d shell of Gd is wide enough to take in part of the neighbours' states, so its weight in the filled states can be too high.", "These states are calculated without spin–orbit coupling, which would split Gd 4f.", "The remaining notes are on the crystal's structure and ground state.", "In our tests on oxides, the gap in r²SCAN with a U missed measured ones by 0.5 eV on average, and was about as often too wide as too narrow.", "r²SCAN+U can choose the wrong magnetic order, or give one to a crystal that really has none."], "caution": "The crystal's structure or ground state is in some doubt; see the notes after the results.", "values": {"filled_shells": {"Gd 5d": {"electrons_per_atom": 1.2, "centre_eV": -4.24, "lower_mark_eV": -6.0, "upper_mark_eV": -2.3}, "Gd 4f": {"electrons_per_atom": 7.1, "centre_eV": -3.85, "lower_mark_eV": -4.3, "upper_mark_eV": -3.2}, "Mn 3d": {"electrons_per_atom": 4.9, "centre_eV": -4.19, "lower_mark_eV": -6.2, "upper_mark_eV": -1.5}, "O 2p": {"electrons_per_atom": 5.0, "centre_eV": -3.73, "lower_mark_eV": -5.9, "upper_mark_eV": -1.9}}, "shares_within_0.3_eV_of_the_valence_band_top_percent": {"O 2p": 50, "Mn 3d": 42, "Gd 5d": 1, "Gd 4f": 1, "the rest": 6}, "shares_within_0.3_eV_of_the_conduction_band_bottom_percent": {"Mn 3d": 57, "O 2p": 30, "Gd 5d": 3, "Gd 4f": 1, "the rest": 10}, "shares_of_the_highest_filled_state_percent": {"O 2p": 50, "Mn 3d": 42, "Gd 4f": 1, "Gd 5d": 1, "the rest": 7}, "shares_of_the_lowest_empty_state_percent": {"Mn 3d": 60, "O 2p": 26, "Gd 5d": 2, "Gd 4f": 1, "the rest": 11}, "other_spins_edge_below_the_valence_band_top_eV": 1.65, "other_spins_edge_above_the_conduction_band_bottom_eV": 1.94, "top_and_bottom_have_opposite_spins": false}, "structure": {"cell": {"a": 5.855, "b": 7.462, "c": 5.339}, "sites": [["Gd", "4c", 0.079, 0.25, 0.4832], ["Mn", "4a", 0, 0, 0], ["O", "4c", 0.4665, 0.25, 0.6061], ["O", "8d", 0.176, 0.5513, 0.7061]], "relaxed_in": "r²SCAN+U (U = 1.7 eV on Mn)", "starting_structure": "a measured one from the Crystallography Open Database"}, "ground_state": {"method": "r²SCAN+U", "program": "our DFT code", "energy_above_hull_meV_per_atom": 0, "magnetic_order": "ferrimagnetic"}, "notes_on_the_results": {"notes": ["The remaining notes are on the crystal's structure and ground state.", "The electrons with a U may settle in several states, and this is the lowest that a search found in this cell."]}, "run_times": {"this_property": ["Our DFT code, r²SCAN+U single point with density of states (20 atoms, 120 k-points, 880-point k-mesh for the density of states, spin-polarised): 78 s on 16 vCPUs (AMD EPYC)."]}}